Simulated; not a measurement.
{"material": "amorphous Al₃₂Si₂₅Ti₂₃Hf₂₀ oxide", "family": "amorphous high-κ oxides", "design": {"base": "Al", "second": "Si", "second_percent": 25, "third": "Hf", "third_percent": 20, "fourth": "Ti", "fourth_percent": 23, "nitrogen": 0}, "nominal_atomic_percent": {"Al": 11.27, "Hf": 7.04, "O": 64.79, "Si": 8.8, "Ti": 8.1}, "method": "One cell of this glass, which learned potentials quenched from the melt and DFT then relaxed. One cell's values scatter about the glass's. Springs kept the hot anions from pairing. So fast a quench leaves more disorder than a real glass has, and the composition may really crystallise or unmix. VASP then calculated the cells in r²SCAN+rVV10 at one k-point, without spin. A cell counts as relaxed if no force is over 0.15 eV/Å. A learned potential proposes how the ions follow a strain or a field, and directions in which it slides are pinned. That can leave one cell's modulus a fifth too high. The moduli are Voigt's averages, an upper bound. Neighbours are counted within 1.32 times the cation's usual distance to its three nearest anions, and their means are over the cations. The mean bond length averages each kind of bond's median. The formation energy is from the elements' crystals and molecules, whose runs had their own cutoff and k-meshes, with no correction. The electrons' responses are plain r²SCAN's. The spectrum is of independent electrons on a finer mesh, with the empty bands raised by HSE06's shift. Tauc's line is fitted where α is 30,000 to 200,000 per cm, and no gap is given where it ends well below the cells' lowest transitions. The index is at 633 nm, from ε∞ in a finite field, with that spectrum's dispersion.", "check_against_measurements": {"summary": "Against measurements on dense films and bulk glasses of oxides and oxynitrides, this method's mean error, and its root-mean-square error in a change, were: density 1% low and 5% (45 cases); Young's modulus 18% low and 21% (29 cases); index 1% high and 3% (34 cases); dielectric constant κ 3% low and 37% (76 cases); Tauc gap 13% low and 23% (31 cases, and 1 with no value). Over amorphous materials of all sorts, they were 1% high and 2% for 50 bond lengths, and 1% high and 13% for 53 coordination numbers. No formation energy or thermal conductivity was compared.", "properties": {"density": {"bar": "met", "least_change_taken_as_resolved": "12%"}, "Young's modulus": {"bar": "missed, with an error in a change of 21% (23% among films), against a bar of 11% and 64% for predicting no change", "least_change_taken_as_resolved": "26%"}, "refractive index": {"bar": "missed, with an error in a change of 4.1% among films, against a bar of 3.5% and 19% for predicting no change", "least_change_taken_as_resolved": "7%"}, "dielectric constant κ": {"bar": "missed, with an error in a change of 37% (45% among films), against a bar of 15% and 90% for predicting no change", "least_change_taken_as_resolved": "57%"}, "Tauc gap": {"bar": "missed, with an error in a change of 23%, against a bar of 9% and 39% for predicting no change", "least_change_taken_as_resolved": "26%"}, "mean bond length": {"bar": "missed, with an error in a change of 2.7% among films, against a bar of 2% and 22% for predicting no change", "least_change_taken_as_resolved": "4%"}, "mean coordination number": {"bar": "missed, with an error in a change of 13% (15% among films), against a bar of 10% and 69% for predicting no change", "least_change_taken_as_resolved": "17%"}}}, "atoms_in_the_cell": {"Al": 12, "Hf": 7, "O": 66, "Si": 9, "Ti": 8}, "density_g_per_cm3": 4.293, "youngs_modulus_gpa": 106.687, "mean_coordination": 4.833, "mean_bond_length_angstrom": 1.866, "formation_energy_ev_per_atom": -3.227, "static_dielectric_constant": 10.281, "refractive_index": 1.848, "tauc_gap_ev": 4.296, "bulk_modulus_gpa": 76.351, "shear_modulus_gpa": 42.098, "electronic_dielectric_constant": 3.314, "hse06_gap_between_levels_at_gamma_ev": 3.914, "failures": [], "structure_from_the_learned_potential": {"cubic_cell_side_angstrom": 10.842, "positions_angstrom": {"Al": [[7.641, 1.585, 10.535], [7.396, 3.583, 8.822], [5.602, 1.526, 2.13], [6.176, 1.688, 5.329], [1.879, 5.704, 6.392], [5.491, 1.045, 8.232], [9.37, 5.25, 6.9], [6.579, 10.058, 4.038], [8.759, 8.602, 3.956], [1.554, 0.56, 4.226], [10.582, 1.272, 0.027], [5.664, 7.277, 3.277]], "Hf": [[10.781, 3.234, 8.5], [4.649, 4.198, 6.972], [9.316, 1.776, 3.734], [1.415, 0.77, 7.603], [1.303, 3.072, 5.349], [7.468, 4.659, 1.26], [8.734, 10.238, 1.386]], "O": [[6.611, 5.861, 10.778], [10.408, 3.515, 4.342], [9.107, 8.1, 2.316], [6.073, 3.333, 1.789], [10.184, 8.693, 7.994], [9.868, 8.466, 5.274], [0.002, 1.219, 9.026], [3.688, 4.216, 2.859], [3.882, 6.159, 0.234], [1.413, 0.688, 0.592], [8.888, 6.464, 8.004], [5.311, 2.212, 6.855], [2.689, 3.965, 6.488], [6.981, 8.315, 3.98], [1.13, 4.76, 9.425], [10.721, 9.438, 1.064], [9.208, 7.885, 10.281], [8.827, 5.451, 5.27], [4.928, 8.072, 1.875], [2.444, 10.402, 8.929], [10.726, 0.845, 4.617], [1.163, 4.441, 2.122], [3.908, 1.561, 1.416], [7.11, 9.217, 0.93], [2.45, 7.675, 9.458], [5.532, 10.502, 2.658], [7.827, 2.093, 4.937], [1.155, 7.365, 6.709], [4.26, 1.42, 9.464], [1.653, 10.21, 3.015], [6.111, 10.819, 5.45], [10.499, 6.042, 3.319], [8.59, 4.101, 2.885], [1.917, 2.191, 3.476], [4.826, 10.178, 0.128], [2.074, 2.58, 8.618], [8.986, 0.454, 10.481], [5.523, 4.458, 5.244], [1.006, 9.852, 6.674], [2.517, 9.256, 0.755], [0.188, 2.234, 6.789], [3.685, 6.176, 6.718], [5.324, 7.662, 9.144], [0.289, 4.806, 6.878], [6.289, 5.687, 2.809], [2.446, 3.505, 0.251], [1.721, 5.255, 4.638], [0.853, 6.648, 0.427], [4.481, 7.37, 4.533], [5.919, 7.84, 6.7], [2.167, 6.908, 2.5], [6.162, 4.718, 8.322], [10.527, 3.087, 10.672], [7.078, 1.04, 1.237], [7.853, 3.376, 10.546], [8.344, 10.391, 3.494], [7.635, 8.787, 8.446], [2.279, 1.205, 5.753], [9.87, 1.178, 1.834], [8.895, 3.825, 7.931], [9.52, 5.489, 0.745], [3.539, 8.705, 6.794], [6.939, 1.814, 8.914], [3.846, 4.558, 8.99], [5.51, 10.181, 8.149], [5.354, 2.172, 3.813]], "Si": [[9.527, 4.856, 3.968], [1.318, 10.096, 1.46], [1.285, 5.75, 3.163], [0.017, 8.557, 6.518], [2.532, 3.832, 9.523], [8.939, 7.903, 8.669], [6.07, 8.696, 8.095], [5.583, 9.439, 1.348], [4.436, 7.53, 6.109]], "Ti": [[3.412, 0.354, 10.563], [2.663, 7.361, 0.683], [2.282, 8.683, 8.08], [10.015, 7.343, 0.91], [5.384, 4.113, 3.463], [2.772, 2.939, 2.017], [0.385, 4.701, 0.424], [5.193, 5.983, 9.747]]}}, "structure_relaxed_by_dft": {"cubic_cell_side_angstrom": 10.809, "positions_angstrom": {"Al": [[7.619, 1.573, 10.494], [7.367, 3.576, 8.785], [5.582, 1.522, 2.107], [6.139, 1.686, 5.307], [1.874, 5.68, 6.386], [5.46, 1.05, 8.196], [9.343, 5.241, 6.891], [6.536, 10.028, 4.015], [8.707, 8.567, 3.956], [1.567, 0.543, 4.242], [10.542, 1.268, 0.032], [5.612, 7.254, 3.25]], "Hf": [[10.742, 3.213, 8.474], [4.642, 4.202, 6.942], [9.281, 1.758, 3.717], [1.408, 0.759, 7.574], [1.3, 3.066, 5.335], [7.461, 4.661, 1.239], [8.697, 10.178, 1.368]], "O": [[6.613, 5.874, 10.734], [10.372, 3.5, 4.327], [9.07, 8.061, 2.325], [6.063, 3.322, 1.765], [10.195, 8.683, 7.996], [9.811, 8.427, 5.276], [0.004, 1.204, 9.005], [3.68, 4.201, 2.839], [3.878, 6.087, 0.258], [1.413, 0.697, 0.607], [8.911, 6.445, 8.03], [5.284, 2.218, 6.824], [2.686, 3.951, 6.487], [6.928, 8.287, 3.947], [1.133, 4.767, 9.376], [10.698, 9.413, 1.103], [9.197, 7.913, 10.286], [8.786, 5.446, 5.264], [4.853, 8.037, 1.838], [2.412, 10.348, 8.914], [10.702, 0.835, 4.597], [1.168, 4.425, 2.124], [3.896, 1.561, 1.389], [7.071, 9.15, 0.919], [2.48, 7.621, 9.459], [5.495, 10.461, 2.629], [7.787, 2.093, 4.914], [1.15, 7.332, 6.697], [4.222, 1.431, 9.416], [1.694, 10.164, 3.028], [6.062, 10.784, 5.427], [10.468, 6.026, 3.317], [8.545, 4.098, 2.88], [1.91, 2.175, 3.465], [4.808, 10.146, 0.09], [2.056, 2.571, 8.586], [8.954, 0.431, 10.439], [5.519, 4.454, 5.206], [1.01, 9.826, 6.607], [2.521, 9.241, 0.741], [0.184, 2.21, 6.764], [3.677, 6.165, 6.704], [5.3, 7.651, 9.12], [0.287, 4.778, 6.85], [6.262, 5.684, 2.762], [2.418, 3.519, 0.247], [1.726, 5.229, 4.631], [0.873, 6.625, 0.46], [4.435, 7.363, 4.51], [5.9, 7.825, 6.67], [2.185, 6.895, 2.517], [6.151, 4.722, 8.288], [10.501, 3.079, 10.634], [7.054, 1.021, 1.227], [7.828, 3.364, 10.504], [8.303, 10.354, 3.481], [7.627, 8.761, 8.409], [2.298, 1.209, 5.746], [9.824, 1.181, 1.816], [8.86, 3.809, 7.894], [9.503, 5.468, 0.733], [3.512, 8.695, 6.784], [6.907, 1.811, 8.88], [3.85, 4.54, 8.963], [5.49, 10.157, 8.121], [5.329, 2.163, 3.785]], "Si": [[9.49, 4.84, 3.965], [1.331, 10.068, 1.476], [1.29, 5.731, 3.162], [0.023, 8.533, 6.496], [2.528, 3.822, 9.48], [8.942, 7.899, 8.674], [6.057, 8.675, 8.07], [5.544, 9.403, 1.319], [4.408, 7.525, 6.089]], "Ti": [[3.385, 0.356, 10.525], [2.716, 7.338, 0.722], [2.263, 8.628, 8.089], [9.998, 7.305, 0.938], [5.383, 4.103, 3.433], [2.754, 2.924, 2.013], [0.423, 4.691, 0.406], [5.18, 5.968, 9.723]]}}, "run_times": ["melt and quench on the learned potential PET-MAD-S 1.6 (with VASP's single points, to correct its pressure), 6 runs (97 to 102 atoms): 6,114 to 6,402 s each on 4 vCPUs (AMD EPYC).", "r²SCAN+rVV10 relaxation in VASP, 6 runs (97 to 102 atoms): 219 to 1,001 s each on 16 vCPUs (AMD EPYC, Intel Xeon).", "r²SCAN response to a field in VASP, 4 runs (97 to 102 atoms): 712 to 1,243 s each on 16 vCPUs (AMD EPYC, Intel Xeon).", "r²SCAN+rVV10 force constants in VASP, 4 runs (97 to 102 atoms): 436 to 1,243 s each on 16 vCPUs (AMD EPYC, Intel Xeon).", "r²SCAN+rVV10 elastic constants in VASP, 6 runs (97 to 102 atoms): 667 to 1,368 s each on 16 vCPUs (AMD EPYC, Intel Xeon).", "HSE06 levels in VASP, 4 runs (97 to 102 atoms): 161 to 244 s each on 16 vCPUs (AMD EPYC, Intel Xeon).", "r²SCAN optical spectrum in VASP, 4 runs (97 to 102 atoms): 532 to 735 s each on 16 vCPUs (AMD EPYC, Intel Xeon).", "r²SCAN response to a field in VASP (again, by damped steps, as the Born charges had missed their sum rule) (102 atoms): 2,551 s on 16 vCPUs (AMD EPYC)."]}